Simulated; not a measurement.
{"formula": "Cu15Si4", "space_group": "I-43d", "property": "plasma frequency and Fermi velocity", "method": {"name": "r²SCAN", "program": "The DFT code and BoltzTraP2 26.3.1", "known_error": "In our tests on 28 metals, its plasma frequencies missed the measured ones by 13% in the median and were mostly too high, most of all in the magnets Fe and FeSn, at 1.7 and 2.6 times the measured."}, "notes": ["BoltzTraP2 interpolated the bands from 328 irreducible k-points. The sums over the Fermi surface are at 300 K, without spin–orbit coupling. The plasma frequency is Drude's, unscreened. All electrons are taken to have one mean free path λ, which isn't calculated. Correlations that make electrons heavier are left out."], "values": {"plasma_frequency_eV": 4.16, "rms_fermi_velocity_1e5_m_per_s": 6.25, "resistivity_times_mean_free_path_1e-16_ohm_m2": 19.0}, "structure": {"cell": {"a": 9.613}, "sites": [["Cu", "12a", 0.375, 0, 0.25], ["Cu", "48e", 0.0388, 0.3874, 0.1626], ["Si", "16c", 0.2059, 0.2059, 0.2059]], "relaxed_in": "r²SCAN", "starting_structure": "a measured one from the Crystallography Open Database"}, "ground_state": {"method": "r²SCAN", "program": "dft", "energy_above_hull_meV_per_atom": 2, "magnetic_order": "none"}, "notes_on_the_results": {"notes": ["On their own k-mesh, these sums have 0.20 states per eV and atom at the Fermi level."]}, "run_times": {"this_property": ["r²SCAN single point with band energies, 14 runs (38 atoms, 5×5×5 k-mesh): from 39 s (bands at 16 k-points) to 2.8 min (bands at 160 k-points) on 16 vCPUs (AMD EPYC), summing to 30 min.", "BoltzTraP2, band interpolation and Boltzmann transport, 5 runs (38 atoms, 13 bands): from 7 s (16 irreducible k-points) to 10 s (328 irreducible k-points) on 4 vCPUs (AMD EPYC), summing to 39 s.", "Together these used 7.9 vCPU-hours."]}}